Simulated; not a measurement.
{"formula": "CsKGa2H8", "space_group": "R-3", "property": "spin–orbit splittings at the band edges", "method": {"name": "r²SCAN with spin–orbit coupling", "program": "dft", "known_error": "In our tests on 11 semiconductors with no atom heavier than tellurium, r²SCAN's split-off energies were typically 5% under the measured ones (in Carrier and Wei, arXiv:cond-mat/0403409), while its gaps are usually too narrow, and its spin splittings have had only one test against measurement (Sakano et al., arXiv:1205.3005)."}, "notes": ["The bands, and so the gap, were made self-consistent with spin–orbit coupling, with no atom moved.", "The crystal has an inversion, which with time reversal keeps every level twofold, so no band's spins are split.", "Coordinates of k are in the reciprocal axes of the conventional cell.", "The remaining notes are on the crystal's structure and ground state.", "The gap in r²SCAN is typically 20 to 30% too narrow, by our tests."], "structure": {"cell": {"a": 5.467, "c": 25.58}, "sites": [["Cs", "3a", 0, 0, 0], ["K", "3b", 0, 0, 0.5], ["Ga", "6c", 0, 0, 0.2475], ["H", "6c", 0, 0, 0.3097], ["H", "18f", 0.0333, 0.428, 0.4389]], "relaxed_in": "r²SCAN", "starting_structure": "a calculated one from the Alexandria database"}, "values": {"r²SCAN_gap_without_the_coupling_eV": 5.29, "r²SCAN_gap_with_the_coupling_eV": 5.26, "valence_top_at": "Γ", "conduction_bottom_at": "zone-boundary point k = (0, 0.5, 1)", "valence_split_off_energy_eV": 0.075, "valence_spin_splitting_meV": 0, "valence_spin_splitting_coefficient_α_eV_Å": 0, "conduction_spin_splitting_meV": 0, "conduction_spin_splitting_coefficient_α_eV_Å": 0}, "ground_state": {"method": "r²SCAN", "program": "dft", "energy_above_hull_meV_per_atom": 14, "magnetic_order": "none"}, "notes_on_the_results": {"notes": ["Without the coupling, the valence edge at Γ has three levels within 86 meV. With it, the second pair of levels there lies 43 meV lower than the first, and the third 129 meV lower. That fits one threefold level which the crystal field has split, with a split-off energy of 75 meV, though the levels' orbitals weren't examined.", "Without the coupling, the conduction edge isn't a threefold level that lies clear of the other bands, so it gets no split-off energy."]}, "run_times": {"this_property": ["r²SCAN+SOC single point with band energies (12 atoms, 49 k-points, with a search for the band edges over many further k-points): 5 s on 16 vCPUs (AMD EPYC)."]}}